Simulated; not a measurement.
{"formula": "YCo2Sb2", "space_group": "I4/mmm", "property": "relaxed structure and formation energy", "method": {"name": "r²SCAN", "program": "dft", "known_error": "On magnetic metals in our tests, it missed measured formation enthalpies by 0.08 eV per atom and volumes by 2% on average. Its competing phases and elements may have used any of our builds. Put on one zero, their energies agreed within 0.13 meV per atom in nine of ten, but about one magnetic run in fifty ended in another state."}, "notes": ["A learned potential took the relaxation's first steps, and DFT finished it. No distortion of lower symmetry was looked for, except any that an order of spins or orbitals brings, so the crystal may be unstable against one.", "The values with spin–orbit coupling rest on a further run, with no atom moved and the spins started along c. All the others leave it out.", "The hull is built from a list of measured and predicted phases of these elements, in the same method. Most of those were relaxed by a learned potential and then loosely by DFT, which in a few left the potential's cell as it was.", "In our tests the cohesive energies of 22 transition metals missed by 0.4 eV per atom on average, and a compound carries its elements' errors in proportion.", "The states at the Fermi level are averaged over about 0.1 eV.", "The formation energy is relative to hcp Y (ferromagnetic in r²SCAN, unlike the real metal; the moments lower that metal by about 40 meV per Y atom), ferromagnetic fcc Co (lower in r²SCAN than its usual form) and rhombohedral Sb.", "Our list of phases has no other structure of this formula, so none was compared.", "r²SCAN puts the magnetic metals Cr, Fe and Co too low in energy beside many of their compounds, so one that has been made can seem unstable, most of all where that element is among its competing phases. In our tests, the formation energies of CoSb, Co₂P, Zr₂Co, HfCo₂, FeGe, FeSi and Cr₃Si lay about 0.1 to 0.2 eV per atom above measured ones, but those of Pt's alloys with Cr or Fe (CrPt₃, FePt, FePt₃ and Fe₃Pt) lay about as far below.", "r²SCAN can give a metal moments that are too large, or that the real one lacks, and can choose the wrong order."], "caution": "Some of these results are doubtful; see the notes after them.", "values": {"formation_energy_eV_per_atom": -0.359, "energy_above_hull_meV_per_atom": 239, "cohesive_energy_eV_per_atom": 4.09, "band_gap_eV": 0.0, "states_at_fermi_level_per_eV_per_atom": 0.37, "unenhanced_sommerfeld_coefficient_mJ_per_K2_per_mol_of_atoms": 0.86, "density_g_per_cm3": 7.76, "volume_Å3_per_atom": 19.28, "magnetic_order": "ferromagnetic", "kind_of_order_is_decided_in_this_method": false, "net_moment_μB_per_formula_unit": 1.75, "formation_energy_with_spin_orbit_eV_per_atom": -0.356, "band_gap_with_spin_orbit_eV": 0.0, "states_at_fermi_level_with_spin_orbit_per_eV_per_atom": 0.37, "dimensions_of_bonding": 3, "is_polar": false, "nearest_neighbours_Å": {"Co–Sb": 2.46, "Y–Sb": 3.33}, "neighbours": {"Y": "8 Sb at 3.33 Å and 8 Co at 3.41 Å [2 more Sb at 3.90 Å]", "Co": "4 Sb at 2.46 Å, 4 Co at 3.01 Å and 4 Y at 3.41 Å", "Sb": "4 Co at 2.46 Å, 1 Sb at 2.86 Å and 4 Y at 3.33 Å [1 more Y at 3.90 Å]"}, "lowest_mixture_of_other_formulas": [{"formula": "YSb", "space_group": "Fm-3m", "share_of_atoms": 0.4, "formation_energy_eV_per_atom": -1.399, "structure_is_from": "the Materials Project"}, {"formula": "Co", "share_of_atoms": 0.333}, {"formula": "CoSb3", "space_group": "Im-3", "share_of_atoms": 0.267, "formation_energy_eV_per_atom": -0.142, "structure_is_from": "the Materials Project"}], "energy_above_that_mixture_meV_per_atom": 239}, "structure": {"cell": {"a": 4.254, "c": 10.653}, "sites": [["Y", "2a", 0, 0, 0], ["Co", "4d", 0, 0.5, 0.25], ["Sb", "4e", 0, 0, 0.366]], "relaxed_in": "r²SCAN", "before_relaxation": {"source": "a guess, made by putting other elements into a known structure and scaling its cell", "space_group": "I4/mmm", "cell": {"a": 4.268, "c": 10.744}, "sites": [["Y", "2a", 0, 0, 0], ["Co", "4d", 0, 0.5, 0.25], ["Sb", "4e", 0, 0, 0.3595]]}}, "notes_on_the_results": {"notes": ["The magnetic order is undecided, since the lowest states are too close to rank with confidence."]}, "run_times": {"relaxation_and_ground_state": ["The learned potential PET-OMat, first guess at the structure, which DFT may not use (5 atoms): 10 s on 4 vCPUs (Intel Xeon).", "r²SCAN single point, 11 runs: from 4 s (5 atoms, 512 k-points, light settings) to 34 s (10 atoms, 432 k-points, spin-polarised) on 4 vCPUs (AMD EPYC), summing to 3.1 min.", "r²SCAN single point, 3 runs (spin-polarised, light settings): from 12 s (10 atoms, 288 k-points) to 20 s (20 atoms, 144 k-points) on 16 vCPUs (AMD EPYC), summing to 47 s.", "r²SCAN relaxation (5 atoms, 400 k-points, spin-polarised, 5 steps): 18 s on 4 vCPUs (AMD EPYC).", "r²SCAN relaxation (10 atoms, 432 k-points, spin-polarised, 5 steps): 24 s on 16 vCPUs (AMD EPYC).", "r²SCAN single point with band energies (5 atoms, 864 k-points, bands at 187 k-points, spin-polarised): 11 s on 16 vCPUs (AMD EPYC).", "r²SCAN single point with density of states (5 atoms, 243 k-points, 1,944-point k-mesh for the density of states, spin-polarised): 21 s on 4 vCPUs (AMD EPYC).", "r²SCAN+SOC single point with density of states (5 atoms, 243 k-points, 1,944-point k-mesh for the density of states): 17 s on 16 vCPUs (AMD EPYC).", "Together these used 42 vCPU-minutes."]}}